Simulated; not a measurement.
{"material": "amorphous Mg₀.₈Zn₀.₂O₀.₇₃N₀.₁₈ on GaN", "family": "amorphous insulators on GaN and silicon carbide", "design": {"channel": "GaN", "host": "Mg", "guest": "Zn", "share": 0.2, "nitrogen": 0.2}, "what": "one cell of amorphous Mg₀.₈Zn₀.₂O₀.₇₃N₀.₁₈", "formula": "Mg60Zn15N14O54", "method": "Quenched from the melt with the learned potential PET-MAD, which also gave the vibrations, and relaxed with its cell in r²SCAN (our DFT code). The gap with vibrations is from one snapshot, so its difference from the gap at rest is noisy. A gap is at Γ. It passes over one filled level for every 20 anions, and up to as many empty ones that are spread over fewer than ten atoms. The optical permittivity is from r²SCAN in VASP.", "check_against_measurements": {"summary": "Barriers for holes were compared with 18 photoemission values from three groups, mostly of simple oxides on GaN. A change of insulator within one group's values was 0.63 eV off, against 1.03 eV for predicting no change, but among the metal oxides alone it was hardly better than predicting no change. Barriers for electrons failed the same check (1.6 eV off, no better than no change), and oxynitrides, the interface's own dipole and the other properties are unchecked.", "properties": {"barrier for holes": {"bar": "missed, with an error in a change of 0.63 eV, where 0.5 was allowed and predicting no change gives 1.03", "least_change_taken_as_resolved": "0.65 eV"}}, "failed": {"barrier for electrons": "an error in a change of 1.63 eV, against a bar of 0.50 and 1.60 for predicting no change"}}, "caveats": ["The hybrid's gaps of these glasses can miss those of real films by about 2 eV either way. Silica's is 9.9 eV against a measured 8.9 (Afanas'ev and Stesmans, 2000), and MgO's barriers on GaN are 2.3 eV for holes and 0.1 for electrons, against a measured 1.2 and 2.8 (Supardan and colleagues, 2019)."], "caution": "Some of these results are doubtful; see the notes after them.", "quench_ps": 14.7, "partly_crystallised": false, "density_g_cm3": 3.303, "optical_permittivity_zz": 3.641, "gap_ev": {"r2scan": 1.71, "hse06": 2.54, "dielectric_dependent_pbe0": 3.452, "dielectric_dependent_pbe0_with_vibrations": 3.207}, "cations": {"Mg": {"anions_around": 4.267, "median_bond_angstrom": 2.027}, "Zn": {"anions_around": 3.4, "median_bond_angstrom": 1.994}}, "largest_force_left_ev_angstrom": 0.028, "structure_from_learned_potential": {"lattice_angstrom": [[12.089, 0.0, 0.0], [0.0, 12.089, 0.0], [0.0, 0.0, 12.089]], "sites_fractional": [["Mg", 0.4601, 0.5341, 0.7918], ["O", 0.8319, 0.2417, 0.1561], ["O", 0.1853, 0.653, 0.8041], ["O", 0.7968, 0.3876, 0.9217], ["O", 0.1644, 0.8526, 0.6957], ["Mg", 0.5269, 0.7568, 0.6657], ["Zn", 0.0738, 0.9418, 0.0692], ["Mg", 0.662, 0.4323, 0.6355], ["Mg", 0.8419, 0.7787, 0.7188], ["O", 0.5688, 0.2938, 0.2922], ["Mg", 0.9176, 0.1154, 0.2162], ["N", 0.6869, 0.7716, 0.6542], ["O", 0.6905, 0.97, 0.4904], ["Mg", 0.4957, 0.9724, 0.0859], ["Zn", 0.7275, 0.2614, 0.0346], ["N", 0.364, 0.4163, 0.7169], ["O", 0.1742, 0.0337, 0.8303], ["O", 0.1835, 0.5989, 0.2945], ["Mg", 0.1432, 0.4502, 0.246], ["Mg", 0.0153, 0.8865, 0.6324], ["O", 0.0277, 0.3072, 0.9971], ["Mg", 0.3288, 0.2016, 0.1225], ["Mg", 0.5146, 0.3857, 0.1401], ["Zn", 0.7733, 0.7251, 0.3209], ["Mg", 0.9049, 0.7224, 0.0429], ["Zn", 0.3347, 0.7941, 0.0834], ["O", 0.7175, 0.2861, 0.6735], ["O", 0.3863, 0.4318, 0.4348], ["Mg", 0.3854, 0.2569, 0.6675], ["N", 0.7489, 0.5746, 0.2913], ["O", 0.6745, 0.1925, 0.9015], ["Mg", 0.9174, 0.3799, 0.0929], ["Mg", 0.7001, 0.8092, 0.4921], ["Zn", 0.3271, 0.723, 0.7582], ["Mg", 0.8434, 0.99, 0.4453], ["O", 0.9673, 0.7269, 0.194], ["Mg", 0.5228, 0.3421, 0.4381], ["O", 0.8284, 0.9891, 0.2769], ["O", 0.7875, 0.842, 0.0248], ["Mg", 0.6536, 0.9665, 0.3211], ["O", 0.6519, 0.6077, 0.9954], ["O", 0.3275, 0.1001, 0.6489], ["N", 0.1299, 0.8911, 0.2724], ["Zn", 0.957, 0.1528, 0.9688], ["Mg", 0.443, 0.037, 0.7567], ["Mg", 0.1306, 0.7206, 0.1912], ["O", 0.6117, 0.474, 0.4835], ["O", 0.8577, 0.1106, 0.5528], ["Mg", 0.256, 0.5992, 0.9466], ["Zn", 0.4151, 0.9232, 0.3498], ["O", 0.1238, 0.5211, 0.6109], ["Mg", 0.2037, 0.4685, 0.7622], ["Mg", 0.7129, 0.9502, 0.6666], ["N", 0.8654, 0.8154, 0.4246], ["O", 0.2544, 0.6565, 0.096], ["O", 0.4052, 0.6617, 0.8948], ["O", 0.6249, 0.8049, 0.3355], ["N", 0.8759, 0.9351, 0.7398], ["Mg", 0.2295, 0.7978, 0.3863], ["O", 0.8047, 0.3477, 0.406], ["Mg", 0.3956, 0.5002, 0.5761], ["O", 0.8376, 0.6706, 0.8376], ["Mg", 0.1267, 0.5569, 0.4444], ["O", 0.3743, 0.0486, 0.1752], ["Mg", 0.782, 0.5071, 0.4498], ["O", 0.4493, 0.0096, 0.9297], ["Mg", 0.5274, 0.1458, 0.2346], ["Mg", 0.1328, 0.2321, 0.2983], ["Mg", 0.1803, 0.3378, 0.0338], ["Mg", 0.0047, 0.1524, 0.5034], ["Zn", 0.9657, 0.7077, 0.479], ["N", 0.2262, 0.9044, 0.0257], ["O", 0.512, 0.0488, 0.3746], ["Mg", 0.0134, 0.6713, 0.8241], ["O", 0.675, 0.3942, 0.1121], ["O", 0.9802, 0.7165, 0.6596], ["Zn", 0.5194, 0.1666, 0.9519], ["Mg", 0.2869, 0.0445, 0.9491], ["Mg", 0.522, 0.7391, 0.2274], ["O", 0.9811, 0.3051, 0.5417], ["Mg", 0.7215, 0.6186, 0.729], ["Mg", 0.1514, 0.8717, 0.8624], ["Mg", 0.9206, 0.5717, 0.2455], ["O", 0.4801, 0.4433, 0.9657], ["Mg", 0.0115, 0.3535, 0.8376], ["N", 0.9483, 0.1969, 0.8163], ["Mg", 0.3624, 0.1054, 0.4852], ["O", 0.6182, 0.5069, 0.7719], ["Mg", 0.7181, 0.5471, 0.1291], ["Zn", 0.6531, 0.7648, 0.0131], ["Mg", 0.9592, 0.8647, 0.2845], ["Mg", 0.1428, 0.6915, 0.6416], ["Mg", 0.2926, 0.3315, 0.3659], ["N", 0.9393, 0.0246, 0.0594], ["Zn", 0.9081, 0.0857, 0.716], ["O", 0.2623, 0.2073, 0.9671], ["Mg", 0.6395, 0.4527, 0.9278], ["O", 0.4863, 0.2183, 0.5373], ["Mg", 0.3681, 0.3452, 0.884], ["O", 0.0205, 0.1298, 0.3404], ["O", 0.2448, 0.1719, 0.4001], ["O", 0.9873, 0.4217, 0.2324], ["O", 0.5906, 0.0513, 0.6845], ["O", 0.3672, 0.7802, 0.2761], ["O", 0.9562, 0.553, 0.4231], ["Mg", 0.1925, 0.0167, 0.6694], ["Mg", 0.606, 0.1966, 0.7458], ["Mg", 0.8941, 0.9159, 0.9124], ["O", 0.1395, 0.3869, 0.4058], ["Mg", 0.1233, 0.3589, 0.5811], ["Mg", 0.3354, 0.6065, 0.238], ["Zn", 0.247, 0.958, 0.19], ["O", 0.8793, 0.5563, 0.0709], ["Mg", 0.4893, 0.6017, 0.0286], ["Mg", 0.9661, 0.3851, 0.3956], ["O", 0.0767, 0.0183, 0.553], ["O", 0.4578, 0.2115, 0.8089], ["O", 0.1327, 0.7173, 0.4842], ["Mg", 0.797, 0.269, 0.8162], ["O", 0.6259, 0.0255, 0.1659], ["Mg", 0.7283, 0.3251, 0.2638], ["O", 0.992, 0.5086, 0.8129], ["N", 0.302, 0.934, 0.4636], ["O", 0.8023, 0.5212, 0.6162], ["N", 0.5022, 0.8029, 0.0634], ["Zn", 0.5863, 0.5372, 0.3315], ["Zn", 0.9572, 0.5299, 0.6491], ["O", 0.4848, 0.2277, 0.0927], ["O", 0.0133, 0.7988, 0.9323], ["Mg", 0.4504, 0.8387, 0.9001], ["N", 0.4148, 0.8622, 0.7368], ["Mg", 0.1457, 0.1889, 0.8355], ["O", 0.141, 0.3158, 0.7389], ["Mg", 0.5837, 0.0865, 0.5234], ["Zn", 0.3477, 0.8861, 0.5996], ["N", 0.2355, 0.32, 0.1958], ["O", 0.2335, 0.4439, 0.9261], ["N", 0.4957, 0.5658, 0.2029], ["O", 0.4223, 0.6386, 0.6515], ["Mg", 0.1556, 0.0181, 0.4029], ["Mg", 0.7756, 0.9754, 0.1186], ["Mg", 0.8229, 0.2696, 0.5495], ["Mg", 0.8604, 0.531, 0.9111]]}, "structure_after_r2scan": {"lattice_angstrom": [[12.475, 0.235, -0.068], [0.235, 12.112, 0.143], [-0.068, 0.143, 11.647]], "sites_fractional": [["Mg", 0.4478, 0.5403, 0.7906], ["O", 0.8346, 0.2479, 0.1572], ["O", 0.1861, 0.6394, 0.8055], ["O", 0.7745, 0.4006, 0.9061], ["O", 0.1688, 0.8382, 0.7043], ["Mg", 0.5327, 0.7329, 0.6814], ["Zn", 0.0699, 0.938, 0.0904], ["Mg", 0.6564, 0.4453, 0.6346], ["Mg", 0.846, 0.7747, 0.7206], ["O", 0.5816, 0.2929, 0.2979], ["Mg", 0.9183, 0.1147, 0.2148], ["N", 0.6875, 0.7702, 0.6651], ["O", 0.6868, 0.9708, 0.4926], ["Mg", 0.4937, 0.9672, 0.0934], ["Zn", 0.7305, 0.2748, 0.0315], ["N", 0.3632, 0.4238, 0.7126], ["O", 0.1825, 0.0245, 0.8292], ["O", 0.1828, 0.5892, 0.2927], ["Mg", 0.1428, 0.4485, 0.238], ["Mg", 0.0184, 0.8871, 0.6452], ["O", 0.0274, 0.3034, 0.993], ["Mg", 0.3319, 0.1993, 0.1261], ["Mg", 0.5183, 0.393, 0.1384], ["Zn", 0.7722, 0.7277, 0.3171], ["Mg", 0.9005, 0.7142, 0.0288], ["Zn", 0.3357, 0.7867, 0.099], ["O", 0.7023, 0.2917, 0.6673], ["O", 0.3753, 0.4483, 0.4125], ["Mg", 0.3928, 0.2687, 0.6658], ["N", 0.7564, 0.5782, 0.2859], ["O", 0.6736, 0.1918, 0.9081], ["Mg", 0.9283, 0.3704, 0.1006], ["Mg", 0.6985, 0.8074, 0.4966], ["Zn", 0.3146, 0.7398, 0.7523], ["Mg", 0.8349, 0.9879, 0.4477], ["O", 0.9746, 0.721, 0.1863], ["Mg", 0.5164, 0.3561, 0.432], ["O", 0.8274, 0.9932, 0.2747], ["O", 0.7858, 0.8429, 0.0252], ["Mg", 0.6481, 0.9608, 0.3204], ["O", 0.6489, 0.619, 0.9946], ["O", 0.3169, 0.1174, 0.6684], ["N", 0.1202, 0.8958, 0.2725], ["Zn", 0.9626, 0.1485, 0.9539], ["Mg", 0.4449, 0.0378, 0.7607], ["Mg", 0.1357, 0.7133, 0.1854], ["O", 0.6107, 0.4775, 0.4775], ["O", 0.8539, 0.1157, 0.5425], ["Mg", 0.2654, 0.5931, 0.9498], ["Zn", 0.4025, 0.9478, 0.3414], ["O", 0.1277, 0.5167, 0.6082], ["Mg", 0.2024, 0.4654, 0.764], ["Mg", 0.7025, 0.9453, 0.6732], ["N", 0.8588, 0.813, 0.4236], ["O", 0.2669, 0.6471, 0.1031], ["O", 0.4008, 0.67, 0.8909], ["O", 0.6235, 0.8008, 0.3391], ["N", 0.8712, 0.9319, 0.7361], ["Mg", 0.2283, 0.8069, 0.3917], ["O", 0.8106, 0.3559, 0.4066], ["Mg", 0.3754, 0.513, 0.5657], ["O", 0.8506, 0.6616, 0.8469], ["Mg", 0.1215, 0.5558, 0.4416], ["O", 0.3671, 0.0406, 0.1759], ["Mg", 0.7849, 0.5112, 0.4511], ["O", 0.4456, 0.0088, 0.9343], ["Mg", 0.5422, 0.1542, 0.2337], ["Mg", 0.128, 0.2392, 0.2989], ["Mg", 0.1793, 0.3245, 0.0229], ["Mg", 0.9993, 0.1513, 0.5095], ["Zn", 0.9659, 0.7107, 0.4824], ["N", 0.2209, 0.8922, 0.0345], ["O", 0.5138, 0.0508, 0.3677], ["Mg", 0.0216, 0.6589, 0.8248], ["O", 0.6725, 0.4007, 0.1131], ["O", 0.9842, 0.7161, 0.6602], ["Zn", 0.5233, 0.1624, 0.9596], ["Mg", 0.2839, 0.032, 0.9626], ["Mg", 0.5098, 0.738, 0.2429], ["O", 0.9802, 0.3066, 0.5523], ["Mg", 0.7296, 0.6192, 0.7417], ["Mg", 0.1462, 0.8689, 0.875], ["Mg", 0.9231, 0.5717, 0.2433], ["O", 0.4817, 0.4564, 0.962], ["Mg", 0.0217, 0.3286, 0.8203], ["N", 0.9269, 0.2016, 0.8026], ["Mg", 0.3502, 0.1114, 0.4988], ["O", 0.6014, 0.5379, 0.7592], ["Mg", 0.7304, 0.546, 0.119], ["Zn", 0.6515, 0.7746, 0.0241], ["Mg", 0.9549, 0.8577, 0.2827], ["Mg", 0.1429, 0.683, 0.6405], ["Mg", 0.2886, 0.3272, 0.3691], ["N", 0.939, 0.0239, 0.0549], ["Zn", 0.8936, 0.0827, 0.7142], ["O", 0.2722, 0.1975, 0.9642], ["Mg", 0.6327, 0.473, 0.9213], ["O", 0.4685, 0.224, 0.5245], ["Mg", 0.3785, 0.3512, 0.8907], ["O", 0.0219, 0.137, 0.3398], ["O", 0.2365, 0.1735, 0.406], ["O", 0.9935, 0.42, 0.2374], ["O", 0.5854, 0.0567, 0.6839], ["O", 0.3616, 0.7969, 0.2828], ["O", 0.9556, 0.5514, 0.4344], ["Mg", 0.2068, 0.9942, 0.6626], ["Mg", 0.6059, 0.197, 0.7504], ["Mg", 0.898, 0.9166, 0.9142], ["O", 0.1383, 0.3836, 0.408], ["Mg", 0.124, 0.3543, 0.578], ["Mg", 0.3386, 0.5678, 0.2596], ["Zn", 0.2428, 0.9526, 0.1932], ["O", 0.8845, 0.5439, 0.0683], ["Mg", 0.491, 0.6154, 0.034], ["Mg", 0.9665, 0.3854, 0.4005], ["O", 0.0777, 0.0152, 0.5588], ["O", 0.4624, 0.219, 0.8124], ["O", 0.13, 0.7176, 0.478], ["Mg", 0.7861, 0.2761, 0.8119], ["O", 0.6247, 0.0263, 0.1589], ["Mg", 0.7316, 0.3279, 0.2665], ["O", 0.0004, 0.4914, 0.8049], ["N", 0.2992, 0.9454, 0.4707], ["O", 0.8005, 0.519, 0.6238], ["N", 0.5005, 0.8003, 0.0712], ["Zn", 0.6021, 0.5433, 0.3219], ["Zn", 0.9575, 0.5199, 0.6395], ["O", 0.4797, 0.2352, 0.0968], ["O", 0.0123, 0.7929, 0.9276], ["Mg", 0.4465, 0.8356, 0.9044], ["N", 0.4283, 0.8637, 0.7347], ["Mg", 0.2183, 0.1763, 0.8], ["O", 0.1544, 0.3083, 0.7359], ["Mg", 0.5793, 0.0941, 0.5168], ["Zn", 0.3783, 0.8769, 0.5863], ["N", 0.2345, 0.317, 0.1937], ["O", 0.2434, 0.4382, 0.9312], ["N", 0.4929, 0.5663, 0.208], ["O", 0.4024, 0.655, 0.6336], ["Mg", 0.1475, 0.0255, 0.4026], ["Mg", 0.7754, 0.9821, 0.1131], ["Mg", 0.8216, 0.2744, 0.5537], ["Mg", 0.8769, 0.5118, 0.905]]}, "notes_on_the_results": {"known_limit": "Against 12 measured cases on GaN and SiC, ten of this method's conduction edges were within about 0.8 eV, as often high as low. MgO's was about 3 eV too low, and that of an oxide of Al and Ti 1.5 eV too high. So a change in the barrier for electrons between insulators was no better than predicting none. "}, "run_times": ["r²SCAN and HSE06 on the channel's crystal in our DFT code (4 atoms): 11 s on 16 vCPUs (Intel Xeon).", "melt, quench and vibrations of the glass with PET-MAD, 6 runs (143 atoms): 3,394 to 4,141 s each on 4 vCPUs (AMD EPYC).", "r²SCAN relaxation of the glass in our DFT code, 6 runs (143 atoms): 198 to 308 s each on 16 vCPUs (AMD EPYC, Intel Xeon).", "levels of the glass in our DFT code, once with HSE06 and twice with dielectric-dependent PBE0, 6 runs (143 atoms): 400 to 1,102 s each on 16 vCPUs (AMD EPYC, Intel Xeon).", "melt and quench of the insulator on the channel with PET-MAD, 10 runs (327 atoms): 713 to 2,535 s each on 16 vCPUs (AMD EPYC, Intel Xeon).", "r²SCAN relaxation of the stack in our DFT code, 10 runs (417 atoms): 331 to 1,284 s each on 16 vCPUs (AMD EPYC, Intel Xeon)."]}